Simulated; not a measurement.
{"formula": "KCaF3", "space_group": "Pm-3m", "property": "refractive index and optical absorption", "method": {"name": "r²SCAN by independent particles, moved to HSE06's gap, without excitons, local fields, phonons or spin–orbit coupling", "program": "dft", "known_error": "In our tests on 54 crystals with direct gaps over 1.2 eV, it missed the refractive index measured below the gap by 3% on average, while Abbe numbers were about a quarter too high, and absorption near the edge was often only half the measured."}, "notes": ["The onsets rest on HSE06's gap, which is too narrow in such halides, and leave out excitons, which lower a real edge and so take back part of that error. In our tests on five, that gap lay from 1.5 eV under the measured edge of absorption to 0.3 above it.", "The remaining notes are on the crystal's structure and ground state.", "A real form can lie above another if it is made at high pressure or temperature. DFT can also misrank two forms, as r²SCAN puts rutile above anatase, and hcp Co above bcc.", "The gap of a halide in r²SCAN is typically 25 to 35% too narrow, by our tests."], "caution": "The crystal's structure or ground state is in some doubt; see the notes after the results.", "values": {"refractive_index_at_long_wavelengths": 1.4, "electronic_permittivity": 1.96, "refractive_index_at_589_nm": 1.41, "abbe_number": 98, "onset_of_direct_absorption_at_1_per_μm_eV": 8.55, "onset_above_band_gap_eV": 0.18, "onset_of_direct_absorption_at_10_per_μm_eV": 9.4, "direct_absorption_at_589_nm_per_μm": 0, "efficiency_of_an_ideal_solar_cell_0.5_μm_thick_by_direct_absorption_percent": 0.0}, "measured": ["Measured on KCaF3 (Pnma): refractive index 1.388 (at 589 nm)."], "structure": {"cell": {"a": 4.416}, "sites": [["K", "1a", 0, 0, 0], ["Ca", "1b", 0.5, 0.5, 0.5], ["F", "3c", 0, 0.5, 0.5]], "relaxed_in": "r²SCAN", "starting_structure": "a calculated one from the Materials Project"}, "ground_state": {"method": "r²SCAN", "program": "dft", "energy_above_hull_meV_per_atom": 30, "magnetic_order": "none"}, "notes_on_the_results": {"notes": ["Every transition is moved up by 1.26 eV, which makes the least direct gap 8.54 eV, as in HSE06. The band gap in HSE06 is 8.37 eV, and without phonons nothing is absorbed between the two.", "The transition across r²SCAN's least direct gap, at Γ, is allowed: its Kane energy 2|p|²/m is 4.30 eV, as a mean over polarisations. That is summed over the 3 transitions within about 0.03 eV of the lowest.", "Up to 16 eV, the mean ε₂, smoothed by 0.1 eV, has peaks of 4.2 at 12.1 eV and 1.9 at 14.6 eV.", "The remaining notes are on the crystal's structure and ground state.", "Another structure of this formula, one from the Materials Project in space group Pnma, lies 29 meV per atom below the crystal."]}, "run_times": {"this_property": ["HSE06 single point with band energies (5 atoms, 54 k-points, bands at 2 k-points): 7 s on 16 vCPUs (AMD EPYC).", "r²SCAN single point with independent-particle optics (5 atoms, 256 k-points, 46 bands, k·p interpolation between the k-points): 16 s on 4 vCPUs (AMD EPYC).", "r²SCAN single point with independent-particle optics (5 atoms, 256 k-points, 1 k-point for the optics, 19 empty bands): 4 s on 4 vCPUs (AMD EPYC).", "Together these used 3.2 vCPU-minutes."]}}